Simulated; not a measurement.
{"conductor": "TiSi2 (C54)", "space_group": "Fddd (70)", "shape": "a free-standing (001) film", "atoms_in_the_bare_cut's_repeat": "Ti5Si10", "cover_on_the_upper_face": "N", "nominal_thickness_nm_at_r²SCAN's_lattice": 1.07, "series": ["The (001) films of TiSi2 (C54), with N on the upper face", "Covers on the 1.07 nm (001) film of TiSi2 (C54)"], "about": "The ballistic conductance counts the channels that are open along the current, with the atoms at rest. It's the most that this perfect periodic structure could pass, with ideal contacts, and isn't a resistivity: a real line conducts far less once it's longer than a mean free path, and roughness can scatter its surface's states most.", "method": "Plane-wave PAW DFT in VASP, in r²SCAN, PBEsol and RPBE, at 450 eV, with the datasets N, Si and Ti_pv, about 13 Å of vacuum and no dipole correction. The structure is r²SCAN's, and in PBEsol and RPBE it's scaled evenly to that method's own bulk volume, without being relaxed again. The self-consistent run, which gives the work function, has a Gaussian smearing of 0.06 eV, and k-points that span 60 Å or more. In its fixed potential we took the bands and their slopes at 240 k-points in r²SCAN. Our own script then continued each level linearly across its cell of that mesh, found the chemical potential at 300 K, and averaged the number of open channels over the electrons' energies. The bulk's values are calculated likewise, along the same direction. The nominal thickness is that of a layer that holds the conductor's atoms at the bulk's mean volume for an atom. The adsorption energy is over the bare film and half of a molecule of N2, at 0 K and with no zero-point energy, so a negative one binds. 1 fΩ m² is 10⁻¹⁵ Ω m², and one quantum is 77.5 µS.", "structure_found_by": "It's a flat cut through the crystal. It keeps r²SCAN's bulk lattice along its plane, in the shortest repeat. PBEsol relaxed all its atoms, both as cut and from a shaken start with no symmetry. The shaken one ended no lower, to within 6 meV, so r²SCAN then relaxed the other. Longer repeats and other packings weren't searched, so it needn't be the lowest form, and a real film might reconstruct or break up. One N atom in each repeat was then set on the upper face at 6 places in turn, and the whole film was shaken and relaxed in PBEsol. Those ended up to 0.16 eV apart, and r²SCAN relaxed the lowest, in any symmetry that it nearly had and that cost it no energy. It did the same for the next that was over 0.02 eV higher, and this is the lower of the two. Other coverages, other orders and starts beneath the face weren't tried. The cover has one atom in each repeat of the bare film, or 5.1 per nm². It's perfectly ordered, so it changes the bands but scatters nothing. Its atoms lie 4.8 Å apart, in rows that are 4.1 Å apart and run at 0° to [1-10] and 60° to [100]. r²SCAN's relaxation has 0.1 eV of smearing, and k-points that span 40 Å or more. With those it also tried a start with parallel moments and one with mixed signs. No moment of 0.1 μB stayed that lowers the cell by 3 meV, so the final runs start with no spin. The bare film, with which it's compared, is magnetic.", "tests": "Our sums gave free electrons' exact conductance within 1% in one, two and three dimensions, but they can miscount at a node or a small gap, usually upwards, unless the mesh there is very fine. Several metals' bulk conductances are within about 1% of those that a second code, our DFT code, gave by another method, and CoSi's and CuAl2's within 3%. A finer mesh moved most tested bulks' by at most about 1%. In seven films, of Cu, Ru, Mo, NiAl, MoP, CoSi and NbAs, a cutoff of 600 eV, 5 Å more vacuum, denser k-points or a finer mesh for the bands moved r²SCAN's conductance by at most 1.1%, its excess energy by 0.4% and its work function by 0.03 eV (0.7%). ", "lab_check": "The conductance hasn't been checked against measurements. The work functions missed our check, on 24 clean faces of ten elements, in films of 1.5 nm or more, against Derry, Kern and Worth's recommended values (as arXiv:1902.07811 quotes them). On average r²SCAN's were 0.28 eV (5.9%) off, PBEsol's 0.20 eV (4.2%) and RPBE's 0.41 eV (8.7%), mostly too low, where our mark was 5%. Their changes between faces were 38 to 43% off, against a mark of 35%, though about 89% had the right sign.", "doubts": ["Some of these results are doubtful; see the notes after them."], "results": {"r²SCAN": {"ballistic_conductance_along": {"[1-10]": {"in_quanta_of_2e2_over_h_per_nm_of_width": 4.69, "per_area_of_the_cross_section_per_fOhm_m2": 0.341, "the_bulk's_per_fOhm_m2": 0.622, "over_the_bulk's": 0.548, "over_the_bare_film's": 0.978, "quanta_with_the_chemical_potential_shifted_by_eV": {"-0.2": 5.63, "-0.1": 4.67, "+0.1": 5.43, "+0.2": 5.81}, "conductivity_over_the_bulk's_if_all_states_had_one_lifetime": 0.306}, "[100]": {"in_quanta_of_2e2_over_h_per_nm_of_width": 5.71, "per_area_of_the_cross_section_per_fOhm_m2": 0.415, "the_bulk's_per_fOhm_m2": 0.669, "over_the_bulk's": 0.62, "over_the_bare_film's": 0.965, "quanta_with_the_chemical_potential_shifted_by_eV": {"-0.2": 6.18, "-0.1": 5.08, "+0.1": 6.67, "+0.2": 7.46}, "conductivity_over_the_bulk's_if_all_states_had_one_lifetime": 0.352}}, "the_bulk's_density_of_states": 0.356, "mean_of_the_two_faces'_work_functions_eV": 4.01, "adsorption_energy_eV_per_atom": -1.55}, "PBEsol": {"lengths_scaled_by": 0.9958, "ballistic_conductance_along": {"[1-10]": {"in_quanta_of_2e2_over_h_per_nm_of_width": 4.53, "per_area_of_the_cross_section_per_fOhm_m2": 0.331, "the_bulk's_per_fOhm_m2": 0.624, "over_the_bulk's": 0.529, "over_the_bare_film's": 0.935, "quanta_with_the_chemical_potential_shifted_by_eV": {"-0.2": 5.74, "-0.1": 4.78, "+0.1": 5.28, "+0.2": 5.97}, "conductivity_over_the_bulk's_if_all_states_had_one_lifetime": 0.292}, "[100]": {"in_quanta_of_2e2_over_h_per_nm_of_width": 5.64, "per_area_of_the_cross_section_per_fOhm_m2": 0.412, "the_bulk's_per_fOhm_m2": 0.672, "over_the_bulk's": 0.613, "over_the_bare_film's": 0.862, "quanta_with_the_chemical_potential_shifted_by_eV": {"-0.2": 6.31, "-0.1": 5.24, "+0.1": 6.73, "+0.2": 7.66}, "conductivity_over_the_bulk's_if_all_states_had_one_lifetime": 0.347}}, "density_of_states_at_the_chemical_potential_per_eV_and_atom_of_the_conductor": 0.442, "the_bulk's_density_of_states": 0.38, "mean_of_the_two_faces'_work_functions_eV": 4.06, "adsorption_energy_eV_per_atom": -1.5}, "RPBE": {"lengths_scaled_by": 1.0101, "ballistic_conductance_along": {"[1-10]": {"in_quanta_of_2e2_over_h_per_nm_of_width": 4.81, "per_area_of_the_cross_section_per_fOhm_m2": 0.346, "the_bulk's_per_fOhm_m2": 0.613, "over_the_bulk's": 0.565, "over_the_bare_film's": 1.01, "quanta_with_the_chemical_potential_shifted_by_eV": {"-0.2": 5.74, "-0.1": 4.9, "+0.1": 5.59, "+0.2": 6.18}, "conductivity_over_the_bulk's_if_all_states_had_one_lifetime": 0.313}, "[100]": {"in_quanta_of_2e2_over_h_per_nm_of_width": 5.8, "per_area_of_the_cross_section_per_fOhm_m2": 0.418, "the_bulk's_per_fOhm_m2": 0.661, "over_the_bulk's": 0.632, "over_the_bare_film's": 0.901, "quanta_with_the_chemical_potential_shifted_by_eV": {"-0.2": 6.41, "-0.1": 5.34, "+0.1": 6.86, "+0.2": 7.92}, "conductivity_over_the_bulk's_if_all_states_had_one_lifetime": 0.355}}, "density_of_states_at_the_chemical_potential_per_eV_and_atom_of_the_conductor": 0.497, "the_bulk's_density_of_states": 0.397, "mean_of_the_two_faces'_work_functions_eV": 3.9, "adsorption_energy_eV_per_atom": -1.04}}, "agreement_on_the_conductance_per_area": {"[1-10]": {"range_across_methods_as_percent_of_their_mean": 5, "it_is": "below the bulk's in every method"}, "[100]": {"range_across_methods_as_percent_of_their_mean": 1, "it_is": "below the bulk's in every method"}}, "inside_the_film": {"about": "In r²SCAN. The shares of the conductance along [1-10] weigh each state by its projections on the atoms' spheres, which favour d orbitals.", "layers": 5, "spacings_of_the_top_layers_in_the_bulk_and_here_A": [[2.131, 2.155], [2.131, 2.129], [2.131, 2.142]], "the_cover": {"atoms_per_nm2": 5.1, "height_over_the_conductor's_highest_atom_A": 0.81, "bonds_within_1.25_times_its_shortest_A": {"Si": [1.74, 1.74]}, "percent_of_the_conductance": 1.1}, "percent_of_the_conductance_by_layer_from_the_top": [["TiSi2", 27.7], ["TiSi2", 18.7], ["TiSi2", 16.3], ["TiSi2", 13.5], ["TiSi2", 22.6]]}, "structure_in_r²SCAN": {"repeat_A": [[4.7607, 0.0, 0.0], [-2.3597, 4.1347, 0.0]], "currents'_directions": {"[1-10]": [1.0, 0.0, 0.0], "[100]": [0.502, 0.865, 0.0]}, "atoms_A": [["Si", 5.899, -4.704, 7.513], ["Si", 3.565, -3.573, 7.506], ["Ti", 3.53, -6.207, 7.496], ["Si", 5.953, -3.462, 9.644], ["Si", 3.507, -4.817, 9.639], ["Ti", 5.91, -6.208, 9.585], ["Si", 2.333, -2.728, 11.768], ["Si", 7.13, -5.555, 11.758], ["Ti", 4.729, -4.145, 11.767], ["Si", 4.763, -5.528, 13.921], ["Si", 4.702, -2.753, 13.886], ["Ti", 2.363, -4.141, 13.874], ["Si", 5.786, -4.666, 16.032], ["Si", 3.629, -3.535, 16.043], ["Ti", 3.434, -6.169, 16.071], ["N", 1.392, 2.124, 16.882]]}, "notes_on_the_results": {"doubts": ["Of the bare film. It has moments in r²SCAN, unlike the bulk in these runs. r²SCAN tends to overestimate a metal's moments, so they may be too large or spurious.", "Of the bare film. The methods differ by over half on the largest moment, which is part of their spread."]}, "run_times": ["r²SCAN relaxation of a bulk crystal, in VASP, 2 runs (6 atoms): 101 to 345 s each on 16 vCPUs (AMD EPYC).", "r²SCAN bands of a bulk crystal, in VASP (6 atoms): 865 s on 32 vCPUs (AMD EPYC).", "PBEsol relaxation of a bulk crystal, in VASP, 2 runs (6 atoms): 52 to 232 s each on 16 vCPUs (AMD EPYC).", "PBEsol bands of a bulk crystal, in VASP (6 atoms): 338 s on 32 vCPUs (Intel Xeon).", "RPBE relaxation of a bulk crystal, in VASP, 2 runs (6 atoms): 48 to 154 s each on 16 vCPUs (AMD EPYC).", "RPBE bands of a bulk crystal, in VASP (6 atoms): 447 s on 32 vCPUs (AMD EPYC).", "PBEsol relaxation of a film, in VASP, 10 runs (15 to 16 atoms): 229 to 1,887 s each on 16 vCPUs (AMD EPYC, Intel Xeon).", "r²SCAN relaxation of a film, in VASP, 5 runs (15 to 16 atoms): 925 to 4,151 s each on 16 vCPUs (AMD EPYC, Intel Xeon).", "r²SCAN single point of a film, in VASP, 8 runs (15 to 16 atoms): 819 to 6,384 s each on 16 vCPUs (AMD EPYC, Intel Xeon).", "r²SCAN bands of a film, in VASP, 2 runs (15 to 16 atoms): 3,684 to 5,827 s each on 16 vCPUs (AMD EPYC, Intel Xeon).", "r²SCAN single point of a bulk crystal, in VASP (6 atoms): 268 s on 16 vCPUs (Intel Xeon).", "PBEsol bands of a film, in VASP, 2 runs (15 to 16 atoms): 1,401 to 3,169 s each on 16 vCPUs (AMD EPYC, Intel Xeon).", "PBEsol single point of a film, in VASP, 2 runs (15 atoms): 528 to 700 s each on 16 vCPUs (AMD EPYC).", "PBEsol single point of a bulk crystal, in VASP (6 atoms): 182 s on 16 vCPUs (AMD EPYC).", "RPBE bands of a film, in VASP, 2 runs (15 to 16 atoms): 1,480 to 2,039 s each on 16 vCPUs (AMD EPYC, Intel Xeon).", "RPBE single point of a film, in VASP, 2 runs (15 atoms): 626 to 924 s each on 16 vCPUs (AMD EPYC).", "RPBE single point of a bulk crystal, in VASP (6 atoms): 209 s on 16 vCPUs (AMD EPYC).", "PBEsol relaxation of a film, in VASP, which ended unfinished, 2 runs (16 atoms): 2,215 to 3,207 s each on 16 vCPUs (AMD EPYC).", "r²SCAN relaxation of a film, in VASP, which ended unfinished (16 atoms): 7,726 s on 16 vCPUs (AMD EPYC).", "r²SCAN relaxation of a molecule, in VASP, 2 runs (2 atoms): 21 to 35 s each on 16 vCPUs (AMD EPYC).", "r²SCAN single point of a molecule, in VASP (2 atoms): 20 s on 16 vCPUs (AMD EPYC).", "PBEsol relaxation of a molecule, in VASP, 2 runs (2 atoms): 8 to 25 s each on 16 vCPUs (AMD EPYC, Intel Xeon).", "PBEsol single point of a molecule, in VASP (2 atoms): 11 s on 16 vCPUs (AMD EPYC).", "RPBE relaxation of a molecule, in VASP, 2 runs (2 atoms): 7 to 18 s each on 16 vCPUs (AMD EPYC, Intel Xeon).", "RPBE single point of a molecule, in VASP (2 atoms): 19 s on 16 vCPUs (AMD EPYC)."]}